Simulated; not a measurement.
{"formula": "Rb2Mg3Br8", "space_group": "C2/m", "property": "electric field gradients and quadrupole couplings", "method": {"name": "r²SCAN+rVV10", "program": "dft", "known_error": "In our tests on 74 crystals, 83 quadrupole couplings of various elements lay typically 10% from the measured ones, and within 25% four times in five, though small ones can be far off."}, "notes": ["The gradients are for atoms at rest. Vzz is the tensor's principal value of largest size. A coupling is the size of eQVzz/h, for the isotope's tabulated quadrupole moment Q (Stone, IAEA, INDC(NDS)-0833, 2021). A site's number counts its element's sites in the structure's order.", "The remaining notes are on the crystal's structure and ground state.", "The gap of a halide in r²SCAN+rVV10 is typically 25 to 35% too narrow, by our tests."], "values": {"sites": {"Rb": {"Vzz_1e21_V_per_m2": -4.71, "asymmetry": 0.2, "isotope": "87Rb", "quadrupole_coupling_size_MHz": 15.2, "highest_NQR_line_MHz": 7.65}, "Mg1": {"Vzz_1e21_V_per_m2": 0.69, "asymmetry": 0.11, "isotope": "25Mg", "quadrupole_coupling_size_MHz": 3.34, "highest_NQR_line_MHz": 0.999}, "Mg2": {"Vzz_1e21_V_per_m2": -0.35, "asymmetry": 0.43, "isotope": "25Mg", "quadrupole_coupling_size_MHz": 1.7, "highest_NQR_line_MHz": 0.495}, "Br1": {"Vzz_1e21_V_per_m2": -3.1, "asymmetry": 0.13, "Vzz_axis": "at 57° to its shortest bond (to Mg)", "isotope": "79Br", "quadrupole_coupling_size_MHz": 23.2, "highest_NQR_line_MHz": 11.6}, "Br2": {"Vzz_1e21_V_per_m2": -14.4, "asymmetry": 0.25, "Vzz_axis": "at 88° to its shortest bond (to Mg)", "isotope": "79Br", "quadrupole_coupling_size_MHz": 108, "highest_NQR_line_MHz": 54.4}, "Br3": {"Vzz_1e21_V_per_m2": -12.7, "asymmetry": 0.29, "Vzz_axis": "at 84° to its shortest bond (to Mg)", "isotope": "79Br", "quadrupole_coupling_size_MHz": 94.9, "highest_NQR_line_MHz": 48.1}}}, "structure": {"cell": {"a": 16.316, "b": 7.903, "c": 6.853, "beta": 107.03}, "sites": [["Rb", "4i", 0.2598, 0, 0.8306], ["Mg", "2a", 0, 0, 0], ["Mg", "4h", 0, 0.2608, 0.5], ["Br", "4i", 0.0954, 0, 0.3964], ["Br", "4i", 0.3962, 0, 0.5538], ["Br", "8j", 0.0925, 0.2362, 0.8896]], "relaxed_in": "r²SCAN+rVV10", "starting_structure": "a calculated one from the Alexandria database"}, "ground_state": {"method": "r²SCAN+rVV10", "program": "dft", "energy_above_hull_meV_per_atom": 37, "magnetic_order": "none"}, "notes_on_the_results": {"notes": ["By Löwdin's projections, Br1's p orbital along the axis of Vzz holds 1.92 electrons, and the two across it 1.90 each on average; Br2's p orbital along the axis of Vzz holds 1.97 electrons, and the two across it 1.89 each on average; Br3's p orbital along the axis of Vzz holds 1.96 electrons, and the two across it 1.89 each on average. These counts move charge from anions to cations, so they compare only between sites with like neighbours, and to about 0.03 electron. In our tests an imbalance of under 0.2 electron followed the gradient poorly."]}, "run_times": {"this_property": ["r²SCAN+rVV10 single point with electric field gradients (13 atoms, 120 k-points): 13 s on 16 vCPUs (Intel Xeon).", "r²SCAN+rVV10 single point (13 atoms, 120 k-points): 20 s on 16 vCPUs (Intel Xeon).", "Together these used 8.8 vCPU-minutes."]}}